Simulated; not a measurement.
{"formula": "Ca6Au2N", "space_group": "P2_1/c", "property": "relaxed structure and formation energy", "method": {"name": "r²SCAN", "program": "dft", "known_error": "On alloys and other crystals with few anions or none in our tests, it missed measured formation enthalpies by 0.05 eV per atom and volumes by 1.5% on average. Its competing phases and elements may have used any of our builds. Put on one zero, their energies agreed within 0.13 meV per atom in nine of ten, but about one magnetic run in fifty ended in another state."}, "notes": ["A learned potential took the relaxation's first steps, and DFT finished it. No distortion of lower symmetry was looked for, except any that an order of spins or orbitals brings, so the crystal may be unstable against one.", "The values with spin–orbit coupling rest on a further run, with no atom moved. All the others leave it out.", "The hull is built from a list of measured and predicted phases of these elements, in the same method. Most of those were relaxed by a learned potential and then loosely by DFT, which in a few left the potential's cell as it was.", "In our tests the cohesive energies of 22 transition metals missed by 0.4 eV per atom on average, and a compound carries its elements' errors in proportion.", "The states at the Fermi level are averaged over about 0.1 eV.", "A label such as Ca1 counts that element's sites, in the structure's order.", "The formation energy is relative to fcc Ca, fcc Au and N₂ molecules.", "Our list of phases has no other structure of this formula, so none was compared."], "structure": {"cell": {"a": 6.834, "b": 7.475, "c": 11.664, "beta": 124.29}, "sites": [["Ca", "4e", 0.1279, 0.0295, 0.2366], ["Ca", "4e", 0.2118, 0.7134, 0.0544], ["Ca", "4e", 0.3462, 0.1647, 0.0513], ["Au", "4e", 0.2839, 0.0941, 0.7512], ["N", "2a", 0, 0, 0]], "relaxed_in": "r²SCAN", "before_relaxation": {"source": "a calculated one from the Alexandria database", "space_group": "P2_1/c", "cell": {"a": 6.857, "b": 7.562, "c": 11.688, "beta": 124.27}, "sites": [["Ca", "4e", 0.1299, 0.0279, 0.2379], ["Ca", "4e", 0.2113, 0.714, 0.0535], ["Ca", "4e", 0.3467, 0.1649, 0.0507], ["Au", "4e", 0.284, 0.0951, 0.7504], ["N", "2a", 0, 0, 0]]}}, "values": {"formation_energy_eV_per_atom": -0.734, "energy_above_hull_meV_per_atom": 0, "cohesive_energy_eV_per_atom": 3.42, "band_gap_eV": 0.0, "states_at_fermi_level_per_eV_per_atom": 0.44, "unenhanced_sommerfeld_coefficient_mJ_per_K2_per_mol_of_atoms": 1.05, "density_g_per_cm3": 4.37, "volume_Å3_per_atom": 27.35, "magnetic_order": "none", "formation_energy_with_spin_orbit_eV_per_atom": -0.743, "band_gap_with_spin_orbit_eV": 0.0, "states_at_fermi_level_with_spin_orbit_per_eV_per_atom": 0.49, "dimensions_of_bonding": 3, "is_polar": false, "nearest_neighbours_Å": {"Ca–N": 2.39, "Ca–Au": 2.98}, "neighbours": {"Ca1": "1 N at 2.39 Å and 2 Au at 2.98 and 3.04 Å", "Ca2": "1 N at 2.46 Å and 3 Au (1 at 3.08, 1 at 3.21 and 1 at 3.37 Å)", "Ca3": "1 N at 2.42 Å and 3 Au (1 at 2.98, 1 at 3.16 and 1 at 3.32 Å)", "Au": "8 Ca at 2.98 to 3.37 Å", "N": "6 Ca (2 at 2.39, 2 at 2.42 and 2 at 2.46 Å) [NCa₆ octahedron]"}, "shortest_distances_of_other_pairs_Å": {"Ca–Ca": 3.4}, "lowest_mixture_of_other_formulas": [{"formula": "Ca5Au3", "space_group": "I4/mcm", "share_of_atoms": 0.356, "formation_energy_eV_per_atom": -0.71, "structure_is_from": "the Materials Project"}, {"formula": "Ca2N", "space_group": "R-3m", "share_of_atoms": 0.333, "formation_energy_eV_per_atom": -0.897, "structure_is_from": "the Materials Project"}, {"formula": "Ca5Au2", "space_group": "C2/c", "share_of_atoms": 0.311, "formation_energy_eV_per_atom": -0.573, "structure_is_from": "the Materials Project"}], "energy_above_that_mixture_meV_per_atom": -4}, "notes_on_the_results": {"notes": ["The relaxed crystal is itself among the listed phases, one from Alexandria.", "No moments survive from a start with parallel spins."]}, "run_times": {"relaxation_and_ground_state": ["The learned potential PET-MAD, first guess at the structure, which DFT may not use (18 atoms): 10 s on 4 vCPUs (AMD EPYC).", "r²SCAN single point (18 atoms, 24 k-points, spin-polarised): 57 s on 4 vCPUs (AMD EPYC).", "r²SCAN single point, 3 runs (18 atoms): from 8 s (72 k-points, light settings) to 19 s (200 k-points) on 16 vCPUs (AMD EPYC), summing to 44 s.", "r²SCAN relaxation (18 atoms, 90 k-points, 4 steps): 21 s on 16 vCPUs (AMD EPYC).", "r²SCAN single point with band energies (18 atoms, 96 k-points, bands at 162 k-points): 28 s on 16 vCPUs (AMD EPYC).", "r²SCAN single point with density of states (18 atoms, 36 k-points, 288-point k-mesh for the density of states): 27 s on 16 vCPUs (AMD EPYC).", "r²SCAN+SOC single point with density of states (18 atoms, 36 k-points, 288-point k-mesh for the density of states): 66 s on 16 vCPUs (AMD EPYC).", "Together these used 54 vCPU-minutes."]}}